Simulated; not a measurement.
{"formula": "MnPdPt2", "space_group": "I4/mmm", "property": "relaxed structure and formation energy", "method": {"name": "r²SCAN", "program": "our DFT code", "known_error": "On magnetic metals in our tests, it missed measured formation enthalpies by 0.08 eV per atom and volumes by 2% on average. Its competing phases and elements may have used any of our builds. Put on one zero, their energies agreed within 0.13 meV per atom in nine of ten, but about one magnetic run in fifty ended in another state."}, "notes": ["A learned potential took the relaxation's first steps, and DFT finished it. No distortion of lower symmetry was looked for, except any that an order of spins or orbitals brings, so the crystal may be unstable against one.", "The values with spin–orbit coupling rest on a further run, with no atom moved and the spins started along c. All the others leave it out. In our tests on six compounds, our DFT code and VASP differed by 0.01 eV per atom on average in the coupling's effect on the formation energy.", "The hull is built from a list of measured and predicted phases of these elements, in the same method. Most of those were relaxed by a learned potential and then loosely by DFT, which in a few left the potential's cell as it was.", "In our tests the cohesive energies of 22 transition metals missed by 0.4 eV per atom on average, and a compound carries its elements' errors in proportion.", "The states at the Fermi level are averaged over about 0.1 eV.", "The formation energy is relative to antiferromagnetic δ-Mn (lower in r²SCAN than its usual form), fcc Pd (ferromagnetic in r²SCAN, unlike the real metal; the moments lower that metal by about 10 meV per Pd atom) and fcc Pt.", "r²SCAN can give a metal moments that are too large, or that the real one lacks, and can choose the wrong order."], "values": {"formation_energy_eV_per_atom": -0.433, "energy_above_hull_meV_per_atom": 33, "cohesive_energy_eV_per_atom": 5.11, "band_gap_eV": 0.0, "states_at_fermi_level_per_eV_per_atom": 1.1, "unenhanced_sommerfeld_coefficient_mJ_per_K2_per_mol_of_atoms": 2.59, "density_g_per_cm3": 15.31, "volume_Å3_per_atom": 14.95, "magnetic_order": "antiferromagnetic", "kind_of_order_is_decided_in_this_method": true, "net_moment_μB_per_formula_unit": 0.0, "formation_energy_with_spin_orbit_eV_per_atom": -0.422, "band_gap_with_spin_orbit_eV": 0.0, "states_at_fermi_level_with_spin_orbit_per_eV_per_atom": 1.05, "dimensions_of_bonding": 3, "is_polar": false, "nearest_neighbours_Å": {"Mn–Pd": 2.75, "Pt–Pt": 2.75}, "neighbours": {"Mn": "4 Pd at 2.75 Å and 8 Pt at 2.77 Å [cuboctahedron]", "Pd": "4 Mn at 2.75 Å and 8 Pt at 2.77 Å [cuboctahedron]", "Pt": "4 Pt at 2.75 Å, 4 Mn at 2.77 Å and 4 Pd at 2.77 Å [cuboctahedron]"}, "shortest_distances_of_other_pairs_Å": {"Mn–Mn": 3.9, "Pd–Pd": 3.9}, "lowest_mixture_of_other_formulas": [{"formula": "Mn2PdPt5", "space_group": "Pbam", "share_of_atoms": 0.8, "formation_energy_eV_per_atom": -0.491, "structure_is_from": "Alexandria"}, {"formula": "MnPd3", "space_group": "I4/mmm", "share_of_atoms": 0.2, "formation_energy_eV_per_atom": -0.364, "structure_is_from": "the Materials Project"}], "energy_above_that_mixture_meV_per_atom": 33}, "structure": {"cell": {"a": 3.895, "c": 7.882}, "sites": [["Mn", "2a", 0, 0, 0], ["Pd", "2b", 0, 0, 0.5], ["Pt", "4d", 0, 0.5, 0.25]], "relaxed_in": "r²SCAN", "before_relaxation": {"source": "a calculated one from the Alexandria database", "space_group": "I4/mmm", "cell": {"a": 3.928, "c": 7.842}, "sites": [["Mn", "2a", 0, 0, 0], ["Pd", "2b", 0, 0, 0.5], ["Pt", "4d", 0, 0.5, 0.25]]}}, "notes_on_the_results": {"notes": ["Another structure of this formula, one from Alexandria in space group P4/mmm, lies 33 meV per atom below the crystal. That structure has a formation energy of −0.466 eV per atom and 14.9 Å³ per atom, and is listed with 4 atoms in its primitive cell. On its own mesh of k-points, that structure's gap is zero in r²SCAN."]}, "run_times": {"relaxation_and_ground_state": ["The learned potential PET-OMat, first guess at the structure, which DFT may not use (4 atoms): 9 s on 4 vCPUs (AMD EPYC).", "Our DFT code, r²SCAN single point, 8 runs (spin-polarised): from 11 s (4 atoms, 800 k-points, light settings) to 40 s (8 atoms, 810 k-points) on 4 vCPUs (Intel Xeon), summing to 2.6 min.", "Our DFT code, r²SCAN single point (8 atoms, 500 k-points, spin-polarised, light settings): 13 s on 16 vCPUs (Intel Xeon).", "Our DFT code, r²SCAN relaxation (4 atoms, 600 k-points, spin-polarised, 4 steps): 19 s on 4 vCPUs (Intel Xeon).", "Our DFT code, r²SCAN relaxation, 2 runs (spin-polarised): 8 s (8 atoms, 810 k-points, 5 steps) and 9 s (4 atoms, 3,456 k-points, 4 steps) on 16 vCPUs (AMD EPYC).", "Our DFT code, r²SCAN single point with band energies (8 atoms, 810 k-points, bands at 186 k-points, spin-polarised): 18 s on 16 vCPUs (Intel Xeon).", "Our DFT code, r²SCAN single point with density of states (8 atoms, 144 k-points, 1,152-point k-mesh for the density of states, spin-polarised): 34 s on 4 vCPUs (Intel Xeon).", "Our DFT code, r²SCAN+SOC single point with density of states (8 atoms, 144 k-points, 1,152-point k-mesh for the density of states): 30 s on 16 vCPUs (Intel Xeon).", "Together these used 35 vCPU-minutes."]}}